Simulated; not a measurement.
{"formula": "HgIn4As4Se", "space_group": "R3m", "property": "electric field gradients and quadrupole couplings", "method": {"name": "r²SCAN+rVV10", "program": "dft", "known_error": "These runs use's own PAW data, which differ from the ground state's."}, "notes": ["The gradients are for atoms at rest. Vzz is the tensor's principal value of largest size. A coupling is the size of eQVzz/h, for the isotope's tabulated quadrupole moment Q (Stone, IAEA, INDC(NDS)-0833, 2021). A site's number counts its element's sites in the structure's order.", "Spin–orbit coupling is left out, which can move the gradients at and beside Hg and In. In our tests it moved some heavy elements' by next to nothing, and Bi's in Bi₂Se₃ by over half.", "We haven't compared a gradient at Hg with measurement, so the known error doesn't cover it."], "caution": "The crystal's structure or ground state is in some doubt; see the notes after the results.", "structure": {"cell": {"a": 4.305, "c": 52.924}, "sites": [["Hg", "3a", 0, 0, 0], ["In", "3a", 0, 0, 0.1972], ["In", "3a", 0, 0, 0.3978], ["In", "3a", 0, 0, 0.5965], ["In", "3a", 0, 0, 0.7975], ["As", "3a", 0, 0, 0.0483], ["As", "3a", 0, 0, 0.2471], ["As", "3a", 0, 0, 0.4477], ["As", "3a", 0, 0, 0.8474], ["Se", "3a", 0, 0, 0.6457]], "relaxed_in": "r²SCAN+rVV10", "starting_structure": "a calculated one, made by putting other elements into a structure from the Materials Project or the Crystallography Open Database and relaxing it with the learned potential PET-OMat"}, "values": {"sites": {"Hg": {"Vzz_1e21_V_per_m2": -19.4, "asymmetry": 0.0, "Vzz_axis": "along c (towards a neighbouring As)", "isotope": "201Hg", "quadrupole_coupling_size_MHz": 182, "highest_NQR_line_MHz": 90.9}, "In1": {"Vzz_1e21_V_per_m2": 0.73, "asymmetry": 0.0, "isotope": "115In", "quadrupole_coupling_size_MHz": 13.7, "highest_NQR_line_MHz": 2.28}, "In2": {"Vzz_1e21_V_per_m2": 1.79, "asymmetry": 0.0, "isotope": "115In", "quadrupole_coupling_size_MHz": 33.5, "highest_NQR_line_MHz": 5.58}, "In3": {"Vzz_1e21_V_per_m2": 3.8, "asymmetry": 0.0, "isotope": "115In", "quadrupole_coupling_size_MHz": 70.9, "highest_NQR_line_MHz": 11.8}, "In4": {"Vzz_1e21_V_per_m2": 0.94, "asymmetry": 0.0, "isotope": "115In", "quadrupole_coupling_size_MHz": 17.6, "highest_NQR_line_MHz": 2.94}, "As1": {"Vzz_1e21_V_per_m2": 3.97, "asymmetry": 0.0, "isotope": "75As", "quadrupole_coupling_size_MHz": 29.8, "highest_NQR_line_MHz": 14.9}, "As2": {"Vzz_1e21_V_per_m2": -0.79, "asymmetry": 0.0, "isotope": "75As", "quadrupole_coupling_size_MHz": 5.92, "highest_NQR_line_MHz": 2.96}, "As3": {"Vzz_1e21_V_per_m2": -0.63, "asymmetry": 0.0, "isotope": "75As", "quadrupole_coupling_size_MHz": 4.7, "highest_NQR_line_MHz": 2.35}, "As4": {"Vzz_1e21_V_per_m2": -0.67, "asymmetry": 0.0, "isotope": "75As", "quadrupole_coupling_size_MHz": 5.01, "highest_NQR_line_MHz": 2.51}, "Se": {"Vzz_1e21_V_per_m2": 7.42, "asymmetry": 0.0}}}, "ground_state": {"method": "r²SCAN+rVV10", "program": "dft", "energy_above_hull_meV_per_atom": 10, "magnetic_order": "none"}, "notes_on_the_results": {"notes": ["At In1, In2, In3, In4, As1, As2, As3, As4 and Se, a coarser mesh of k-points may change the gradient by up to a quarter, or by 0.04 × 10²¹ V/m² where it is small.", "The remaining notes are on the crystal's structure and ground state.", "The ground state's bands, in r²SCAN+rVV10, touch or overlap only slightly, and that functional can close a real gap."]}, "run_times": {"this_property": ["r²SCAN+rVV10 single point with electric field gradients (10 atoms, 1,600 k-points): 5.3 min on 4 vCPUs (Intel Xeon).", "r²SCAN+rVV10 single point with electric field gradients on a coarser k-mesh as a check (10 atoms, 675 k-points): 1.9 min on 4 vCPUs (Intel Xeon).", "Together these used 29 vCPU-minutes."]}}